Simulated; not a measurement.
{"formula": "AlNS2Cl4", "space_group": "Pnma", "property": "electric field gradients and quadrupole couplings", "method": {"name": "r²SCAN+rVV10", "program": "dft", "known_error": "In our tests on 74 crystals, 83 quadrupole couplings of various elements lay typically 10% from the measured ones, and within 25% four times in five, though small ones can be far off."}, "notes": ["The gradients are for atoms at rest. Vzz is the tensor's principal value of largest size. A coupling is the size of eQVzz/h, for the isotope's tabulated quadrupole moment Q (Stone, IAEA, INDC(NDS)-0833, 2021). A site's number counts its element's sites in the structure's order.", "The remaining notes are on the crystal's structure and ground state.", "In a crystal of molecules, the gap in r²SCAN+rVV10 was typically 35 to 45% narrower than by G₀W₀ in our tests."], "values": {"sites": {"Al": {"Vzz_1e21_V_per_m2": 0.44, "asymmetry": 0.4, "isotope": "27Al", "quadrupole_coupling_size_MHz": 1.55, "highest_NQR_line_MHz": 0.451}, "N": {"Vzz_1e21_V_per_m2": -0.32, "asymmetry": 0.58, "isotope": "14N", "quadrupole_coupling_size_MHz": 0.159, "highest_NQR_line_MHz": 0.142}, "S1": {"Vzz_1e21_V_per_m2": 15.2, "asymmetry": 0.19, "isotope": "33S", "quadrupole_coupling_size_MHz": 25.5, "highest_NQR_line_MHz": 12.8}, "S2": {"Vzz_1e21_V_per_m2": 15.6, "asymmetry": 0.19, "isotope": "33S", "quadrupole_coupling_size_MHz": 26.2, "highest_NQR_line_MHz": 13.2}, "Cl1": {"Vzz_1e21_V_per_m2": 10.1, "asymmetry": 0.12, "Vzz_axis": "towards a neighbouring Al", "isotope": "35Cl", "quadrupole_coupling_size_MHz": 19.9, "highest_NQR_line_MHz": 9.99}, "Cl2": {"Vzz_1e21_V_per_m2": 10.9, "asymmetry": 0.02, "Vzz_axis": "towards a neighbouring Al", "isotope": "35Cl", "quadrupole_coupling_size_MHz": 21.6, "highest_NQR_line_MHz": 10.8}, "Cl3": {"Vzz_1e21_V_per_m2": 10.6, "asymmetry": 0.19, "Vzz_axis": "towards a neighbouring Al", "isotope": "35Cl", "quadrupole_coupling_size_MHz": 21.0, "highest_NQR_line_MHz": 10.5}}}, "structure": {"cell": {"a": 10.635, "b": 7.108, "c": 10.781}, "sites": [["Al", "4c", 0.1059, 0.25, 0.2157], ["N", "4c", 0.15, 0.25, 0.716], ["S", "4c", 0.1178, 0.25, 0.8507], ["S", "4c", 0.1788, 0.25, 0.5803], ["Cl", "4c", 0.2714, 0.25, 0.1014], ["Cl", "4c", 0.4458, 0.25, 0.4077], ["Cl", "8d", 0.1047, 0.007, 0.3327]], "relaxed_in": "r²SCAN+rVV10", "starting_structure": "a measured one from the Crystallography Open Database"}, "ground_state": {"method": "r²SCAN+rVV10", "program": "dft", "energy_above_hull_meV_per_atom": 123, "magnetic_order": "none"}, "notes_on_the_results": {"notes": ["By Löwdin's projections, Cl1's p orbital along the axis of Vzz holds 1.71 electrons, and the two across it 1.89 each on average; Cl2's p orbital along the axis of Vzz holds 1.72 electrons, and the two across it 1.90 each on average; Cl3's p orbital along the axis of Vzz holds 1.72 electrons, and the two across it 1.90 each on average. These counts move charge from anions to cations, so they compare only between sites with like neighbours, and to about 0.03 electron. In our tests an imbalance of under 0.2 electron followed the gradient poorly.", "The remaining notes are on the crystal's structure and ground state.", "Its volume ends 7% smaller than in the measured structure from which it began. The calculation leaves out thermal and zero-point expansion."]}, "run_times": {"this_property": ["r²SCAN+rVV10 single point with electric field gradients (32 atoms, 54 k-points): 28 s on 16 vCPUs (Intel Xeon).", "r²SCAN+rVV10 single point (32 atoms, 54 k-points): 33 s on 16 vCPUs (Intel Xeon).", "Together these used 16 vCPU-minutes."]}}